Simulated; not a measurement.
{"material": "Immm Ti₃B₄(001) on P2₁2₁2 Pd₇Se₄(010)", "family": "joints between two conductors", "design": {"substrate": "Pd7Se4", "film": "Ti3B4", "fit": 1}, "method": "One abrupt interface between two stoichiometric slabs in vacuum, at 0 K, with the film strained to the substrate. Indices are on the axes of each space group's standard setting. Each crystal was relaxed beforehand in r²SCAN+rVV10 in VASP. The learned potential PET-MAD ranked its faces and endings, and with D3 chose the arrangement, and but for magnetic metals and some other magnets set the film's thinning and inner displacements and each slab's far face, which DFT holds as they are. r²SCAN+rVV10 in our DFT code (PAW, 480 eV, dipole correction) relaxed up to 6 Å on each side of the interface, and the same atoms of each slab alone, for up to three pairs of endings. The values are those of the pair with the highest work of separation less the cost of its two cuts, which is the potential's less what the bare slabs gain in DFT.", "check_against_measurements": {"summary": "The works were compared with published values for 30 pairs. The 6 pairs of solid elements, whose values rest on estimated surface energies, were 0.27 J/m² off (root mean square), but the 24 of a metal on a carbide, nitride or boride, mostly measured as liquid drops and then raised by 28% (the median by which the solid metals' calculated surface energies exceed their liquids' measured surface tensions), were 1.3 J/m² too high on average, and their differences hardly beat predicting none (1.15 against 1.26 J/m²). The work functions of 41 faces, nearly all of elements, were 0.31 eV off, and 0.11 eV too low on average. Works between other compounds, and the distance, are unchecked. About a fifth of the library was added after this comparison: most of its magnets, ordered alloys and semimetals, every crystal of over 24 atoms, and those with Pr, Nd or a noble gas.", "properties": {"work of separation": {"bar": "missed, with an error in a change of 1.18 J/m², against a bar of 0.45 and 1.44 for predicting no change", "least_change_taken_as_resolved": "1.45 J/m²"}, "contact potential": {"bar": "missed, with an error in a change of 0.41 eV, against a bar of 0.30 and 0.82 for predicting no change", "least_change_taken_as_resolved": "0.45 eV"}}}, "warnings": ["Nothing tests how far the two crystals would react in time, or whether this interface could be grown. Other faces, endings or oxygen contents can give very different values."], "caution": "Some of these results are doubtful; see the notes after them.", "substrate": {"formula": "Pd7Se4", "space_group": "P2_12_12", "lattice_lengths_A": [6.988, 10.298, 5.315], "face": "(010)", "cells_in_the_ending": 1, "outer_planes_before_relaxing": "Pd, Pd at 0.5 Å, PdSe₂ at 1.4 Å, Pd at 2.2 Å", "on_the_relaxed_bare_face": "each element's outermost atom lies at a depth of 0.0 Å for Se and 0.3 Å for Pd", "bare_work_function_eV": 5.1}, "film": {"formula": "Ti3B4", "space_group": "Immm", "lattice_lengths_A": [3.033, 3.254, 13.715], "face": "(001)", "cells_in_the_ending": 1, "outer_planes_before_relaxing": "Ti, B at 0.7 Å, B at 1.7 Å, Ti at 2.5 Å", "on_the_relaxed_bare_face": "each element's outermost atom lies at a depth of 0.0 Å for Ti and 0.7 Å for B", "note": "The lattice lengths are the unstrained crystal's, and the bare levels the strained film's.", "bare_work_function_eV": 4.05}, "fit": "12 cells of Ti₃B₄(001) on 3 of Pd₇Se₄(010), with [110] along [101], in 111.4 Å² and 267 atoms; the film is strained by −1.3% and −4.7% in the plane and +1.3% along its normal", "values": {"work_of_separation_J_per_m2": 3.58, "shortest_distance_across_A": 2.3, "contact_potential_eV": -1.05}, "standard_errors": {}, "definitions": {"work_of_separation_J_per_m2": "The energy to part the interface into two relaxed slabs, with the film still strained.", "shortest_distance_across_A": "The shortest distance between an atom of the substrate and one of the film.", "contact_potential_eV": "The film's work function less the substrate's, on the bare faces that join."}, "search": ["the learned potential PET-MAD, with D3's dispersion, relaxed 32 placings of 2 pairs of endings, and has a work of separation of 4.12 J/m² for this one", "Pd₇Se₄ ends, before relaxing and in one cell of its face, in Pd, Pd at 0.5 Å, PdSe₂ at 1.4 Å, Pd at 2.2 Å", "Ti₃B₄ ends, before relaxing and in one cell of its face, in Ti, B at 0.7 Å, B at 1.7 Å, Ti at 2.5 Å"], "other_endings": ["in the same DFT with Pd₇Se₄ ending in PdSe, PdSe at 0.6 Å, Pd at 1.5 Å, Pd at 2.0 Å, which ranks 0.43 J/m² behind: contact potential −1.17 eV and work of separation 3.22 J/m², with a bare work function of 5.22 eV for Pd₇Se₄ and B–Pd nearest across (its joined cell's furthest atom, of Pd, moved 0.81 Å)"], "bonding": "shortest distance across 2.30 Å (B–Pd, the film's atom first); contacts within 1.17 times their covalent radii and 0.7 Å of both atoms' shortest: B–Pd 6.3 per nm² at 2.30–2.38 Å, Ti–Se 11.7 per nm² at 2.46–3.22 Å, Ti–Pd 27.8 per nm² at 2.53–3.20 Å", "structure": {"cell_A": [[5.315, 6.988, 0.0], [-10.63, 6.988, 0.0], [0.0, 0.0, 40.96]], "symbols": "Se Pd Pd Se Pd Pd Pd Se Se Pd Pd Se Pd Pd Se Pd Pd Pd Se Se Pd Pd Se Pd Pd Se Pd Pd Pd Se Se Pd Pd Se Pd Pd Se Pd Pd Pd Se Se Pd Pd Se Pd Pd Se Pd Pd Pd Se Se Pd Pd Se Pd Pd Se Pd Pd Pd Se Se Pd Pd Se Pd Pd Se Pd Pd Pd Se Se Pd Pd Se Pd Pd Se Pd Pd Pd Se Se Pd Pd Se Pd Pd Se Pd Pd Pd Se Se Pd Pd Ti B B Ti B B Ti Ti B B Ti B B Ti Ti B B Ti B B Ti Ti B B Ti B B Ti Ti B B Ti B B Ti Ti B B Ti B B Ti Ti B B Ti B B Ti Ti B B Ti B B Ti Ti B B Ti B B Ti Ti B B Ti B B Ti Ti B B Ti B B Ti Ti B B Ti B B Ti Ti B B Ti B B Ti Ti B B Ti B B Ti Ti B B Ti B B Ti Ti B B Ti B B Ti Ti B B Ti B B Ti Ti B B Ti B B Ti Ti B B Ti B B Ti Ti B B Ti B B Ti Ti B B Ti B B Ti Ti B B Ti B B Ti Ti B B Ti B B Ti Ti B B Ti B B Ti", "substrate_atoms": 99, "positions_from_the_learned_potential_A": [[-4.24, 9.26, 6.6], [-2.64, 11.07, 6.95], [-2.66, 7.6, 7.34], [-6.29, 5.83, 7.2], [-0.75, 9.52, 8.16], [-4.58, 11.8, 8.66], [-0.95, 6.97, 9.53], [-3.59, 6.95, 9.52], [-2.62, 10.47, 9.46], [-4.49, 9.14, 10.37], [-6.18, 4.38, 10.86], [-0.98, 8.21, 11.76], [-7.94, 6.38, 11.82], [-2.69, 9.88, 12.32], [-4.34, 11.7, 12.38], [-4.45, 7.87, 13.28], [-6.11, 5.67, 13.79], [-4.38, 10.48, 14.64], [-1.75, 10.48, 14.64], [-2.66, 6.99, 14.64], [-0.79, 8.31, 15.5], [-4.49, 13.06, 15.99], [-4.42, 9.23, 16.95], [-2.76, 11.04, 16.91], [-2.54, 7.63, 17.32], [-6.29, 5.58, 17.46], [-0.54, 10.25, 18.62], [-4.22, 12.59, 18.97], [-0.44, 7.51, 19.34], [-2.8, 7.71, 20.03], [-1.94, 11.19, 20.4], [-3.67, 9.91, 19.29], [-4.72, 5.04, 20.79], [1.07, 2.27, 6.6], [2.68, 4.08, 6.95], [-7.97, 7.6, 7.34], [4.34, 5.83, 7.2], [-6.07, 9.52, 8.16], [0.73, 4.81, 8.66], [-6.27, 6.97, 9.53], [-8.91, 6.95, 9.52], [-7.94, 10.47, 9.46], [0.82, 2.16, 10.37], [-6.18, 11.37, 10.86], [-6.29, 8.21, 11.76], [2.69, 6.38, 11.82], [-8.01, 9.88, 12.32], [0.98, 4.72, 12.38], [-9.77, 7.87, 13.28], [-6.11, 12.66, 13.79], [0.94, 3.49, 14.64], [-7.07, 10.48, 14.64], [-7.98, 6.99, 14.64], [-6.11, 8.31, 15.5], [0.9, 6.06, 15.98], [1.08, 2.18, 16.92], [2.62, 4.09, 17.04], [-7.92, 7.43, 17.51], [-6.23, 12.69, 17.62], [-6.35, 9.46, 18.54], [0.61, 4.72, 19.21], [-5.4, 8.05, 20.81], [-8.44, 7.3, 20.57], [2.56, 3.54, 20.2], [-1.09, 2.73, 20.86], [-5.59, 10.98, 20.8], [1.07, 9.26, 6.6], [-2.64, 4.08, 6.95], [2.66, 7.6, 7.34], [-0.97, 5.83, 7.2], [-0.75, 2.54, 8.16], [-4.58, 4.81, 8.66], [4.36, 6.97, 9.53], [1.72, 6.95, 9.52], [-2.62, 3.48, 9.46], [0.82, 9.14, 10.37], [-0.86, 4.38, 10.86], [-0.98, 1.22, 11.76], [-2.62, 6.38, 11.82], [-2.69, 2.89, 12.32], [-4.34, 4.72, 12.38], [0.86, 7.87, 13.28], [-0.79, 5.67, 13.79], [-4.38, 3.49, 14.64], [-1.75, 3.49, 14.64], [2.65, 6.99, 14.64], [-0.79, 1.32, 15.5], [-4.48, 6.04, 15.94], [0.96, 9.24, 16.89], [-2.65, 4.09, 16.87], [2.75, 7.53, 17.5], [-0.9, 5.73, 17.48], [-0.84, 2.56, 18.27], [-4.62, 6.69, 18.71], [4.59, 6.86, 20.67], [2.01, 7.01, 19.91], [-2.89, 3.8, 19.37], [1.01, 9.24, 20.81], [-1.6, 5.5, 20.82], [-8.29, 7.4, 34.36], [-4.31, 12.64, 33.62], [-6.3, 4.78, 32.71], [-8.07, 5.94, 31.83], [-6.3, 4.78, 30.93], [-6.52, 6.23, 30.01], [-2.54, 11.47, 29.26], [-4.31, 12.64, 27.48], [-8.29, 7.4, 26.74], [-8.07, 5.94, 25.84], [-6.74, 7.69, 24.92], [-8.08, 5.94, 24.07], [-2.56, 11.48, 23.24], [-6.63, 6.21, 22.28], [-4.75, 5.07, 34.36], [-0.76, 10.31, 33.62], [-2.76, 2.45, 32.71], [-4.53, 3.61, 31.83], [-2.76, 2.45, 30.93], [-2.98, 3.9, 30.01], [1.01, 9.14, 29.26], [-0.76, 10.31, 27.48], [-4.75, 5.07, 26.72], [-4.53, 3.61, 25.81], [-3.2, 5.36, 24.9], [-4.53, 3.61, 24.03], [1.01, 9.14, 23.14], [-2.97, 3.89, 22.38], [-2.54, 11.47, 34.36], [-3.87, 9.73, 33.62], [-0.54, 8.85, 32.71], [-2.32, 10.02, 31.83], [-0.54, 8.85, 30.93], [-0.76, 10.31, 30.01], [-2.09, 8.56, 29.26], [-3.86, 9.73, 27.48], [-2.54, 11.47, 26.74], [-2.32, 10.01, 25.83], [-6.31, 4.77, 24.93], [-2.32, 10.01, 24.05], [-2.08, 8.56, 23.18], [-0.8, 10.3, 22.39], [-5.64, 10.89, 34.36], [-6.97, 9.14, 33.62], [-3.64, 8.27, 32.71], [-5.42, 9.44, 31.83], [-3.64, 8.27, 30.93], [-3.86, 9.73, 30.01], [-5.19, 7.98, 29.26], [-6.96, 9.14, 27.48], [-5.64, 10.89, 26.71], [-5.42, 9.44, 25.79], [-4.1, 11.18, 24.92], [-5.43, 9.44, 23.98], [-5.22, 7.99, 23.11], [-3.79, 9.74, 22.26], [-1.21, 2.74, 34.36], [2.78, 7.98, 33.62], [-9.84, 7.11, 32.71], [-0.99, 1.28, 31.83], [-9.84, 7.11, 30.93], [0.56, 1.57, 30.01], [4.55, 6.81, 29.26], [2.78, 7.98, 27.48], [-1.21, 2.74, 26.72], [-0.98, 1.28, 25.81], [0.35, 3.03, 24.94], [-0.97, 1.27, 24.02], [4.57, 6.81, 23.12], [0.65, 1.57, 22.33], [1.01, 9.15, 34.36], [-0.32, 7.4, 33.62], [3.0, 6.52, 32.71], [1.23, 7.69, 31.83], [3.0, 6.52, 30.93], [2.78, 7.98, 30.01], [1.45, 6.23, 29.26], [-0.32, 7.4, 27.48], [1.01, 9.14, 26.72], [1.23, 7.69, 25.81], [-2.75, 2.44, 24.91], [1.23, 7.68, 24.02], [1.44, 6.23, 23.18], [2.77, 7.94, 22.32], [-2.09, 8.56, 34.36], [-3.42, 6.82, 33.62], [-0.1, 5.94, 32.71], [-1.87, 7.11, 31.83], [-0.1, 5.94, 30.93], [-0.32, 7.4, 30.01], [-1.65, 5.65, 29.26], [-3.42, 6.81, 27.48], [-2.1, 8.56, 26.73], [-1.87, 7.1, 25.81], [-0.54, 8.85, 24.92], [-1.86, 7.1, 24.01], [-1.63, 5.65, 23.13], [-0.31, 7.4, 22.27], [-5.19, 7.98, 34.36], [-6.52, 6.23, 33.62], [-3.2, 5.36, 32.71], [-4.97, 6.52, 31.83], [-3.2, 5.36, 30.93], [-3.42, 6.81, 30.01], [-4.75, 5.07, 29.26], [-6.52, 6.23, 27.48], [-5.19, 7.98, 26.71], [-4.97, 6.52, 25.8], [-3.65, 8.27, 24.9], [-5.0, 6.53, 24.0], [-4.77, 5.07, 23.14], [-3.42, 6.84, 22.33], [4.55, 6.82, 34.36], [3.22, 5.07, 33.62], [-4.09, 11.18, 32.71], [-5.86, 12.35, 31.83], [-4.09, 11.18, 30.93], [-4.31, 12.64, 30.01], [-5.64, 10.89, 29.26], [3.22, 5.07, 27.48], [4.55, 6.81, 26.72], [-5.86, 12.35, 25.8], [-9.84, 7.1, 24.93], [-5.85, 12.35, 23.99], [-5.65, 10.89, 23.11], [-4.25, 12.65, 22.31], [1.45, 6.23, 34.36], [0.12, 4.49, 33.62], [-7.19, 10.6, 32.71], [1.67, 4.78, 31.83], [-7.19, 10.6, 30.93], [3.22, 5.07, 30.01], [1.89, 3.32, 29.26], [0.12, 4.49, 27.48], [1.45, 6.24, 26.73], [1.67, 4.78, 25.83], [3.01, 6.52, 24.91], [1.68, 4.79, 24.06], [1.88, 3.32, 23.25], [3.16, 5.08, 22.29], [-1.65, 5.65, 34.36], [-2.98, 3.9, 33.62], [0.34, 3.03, 32.71], [-1.43, 4.19, 31.83], [0.34, 3.03, 30.93], [0.12, 4.49, 30.01], [-1.21, 2.74, 29.26], [-2.98, 3.9, 27.48], [-1.65, 5.65, 26.72], [-1.43, 4.2, 25.81], [-0.1, 5.94, 24.92], [-1.4, 4.19, 24.03], [-1.18, 2.73, 23.16], [0.21, 4.46, 22.33], [1.89, 3.32, 34.36], [0.56, 1.57, 33.62], [-6.74, 7.69, 32.71], [-8.52, 8.85, 31.83], [-6.74, 7.69, 30.93], [-6.97, 9.14, 30.01], [-8.29, 7.4, 29.26], [0.57, 1.57, 27.48], [1.9, 3.32, 26.74], [-8.51, 8.86, 25.85], [-7.18, 10.61, 24.92], [-8.51, 8.86, 24.08], [-8.28, 7.41, 23.28], [-7.09, 9.17, 22.29]], "relaxed_positions_A": [[-4.24, 9.26, 6.6], [-2.64, 11.07, 6.95], [-2.66, 7.6, 7.34], [-6.29, 5.83, 7.2], [-0.75, 9.52, 8.16], [-4.58, 11.8, 8.66], [-0.95, 6.97, 9.53], [-3.59, 6.95, 9.52], [-2.62, 10.47, 9.46], [-4.49, 9.14, 10.37], [-6.18, 4.38, 10.86], [-0.98, 8.21, 11.76], [-7.94, 6.38, 11.82], [-2.69, 9.88, 12.32], [-4.34, 11.7, 12.38], [-4.45, 7.87, 13.28], [-6.11, 5.67, 13.79], [-4.38, 10.48, 14.64], [-1.75, 10.48, 14.64], [-2.66, 6.99, 14.64], [-0.79, 8.31, 15.5], [-4.49, 13.08, 16.0], [-4.43, 9.26, 16.94], [-2.78, 11.07, 16.92], [-2.54, 7.72, 17.35], [-6.31, 5.6, 17.47], [-0.6, 10.19, 18.59], [-4.28, 12.65, 19.0], [-0.46, 7.49, 19.44], [-2.83, 7.7, 20.02], [-1.93, 11.14, 20.41], [-3.67, 9.95, 19.29], [-4.72, 5.07, 20.83], [1.07, 2.27, 6.6], [2.68, 4.08, 6.95], [-7.97, 7.6, 7.34], [4.34, 5.83, 7.2], [-6.07, 9.52, 8.16], [0.73, 4.81, 8.66], [-6.27, 6.97, 9.53], [-8.91, 6.95, 9.52], [-7.94, 10.47, 9.46], [0.82, 2.16, 10.37], [-6.18, 11.37, 10.86], [-6.29, 8.21, 11.76], [2.69, 6.38, 11.82], [-8.01, 9.88, 12.32], [0.98, 4.72, 12.38], [-9.77, 7.87, 13.28], [-6.11, 12.66, 13.79], [0.94, 3.49, 14.64], [-7.07, 10.48, 14.64], [-7.98, 6.99, 14.64], [-6.11, 8.31, 15.5], [0.9, 6.07, 15.98], [1.05, 2.21, 16.94], [2.59, 4.11, 17.06], [-7.92, 7.46, 17.49], [-6.26, 12.74, 17.59], [-6.35, 9.52, 18.53], [0.62, 4.72, 19.22], [-5.37, 8.08, 20.84], [-8.38, 7.28, 20.71], [2.56, 3.52, 20.18], [-1.1, 2.73, 20.89], [-5.58, 10.98, 20.85], [1.07, 9.26, 6.6], [-2.64, 4.08, 6.95], [2.66, 7.6, 7.34], [-0.97, 5.83, 7.2], [-0.75, 2.54, 8.16], [-4.58, 4.81, 8.66], [4.36, 6.97, 9.53], [1.72, 6.95, 9.52], [-2.62, 3.48, 9.46], [0.82, 9.14, 10.37], [-0.86, 4.38, 10.86], [-0.98, 1.22, 11.76], [-2.62, 6.38, 11.82], [-2.69, 2.89, 12.32], [-4.34, 4.72, 12.38], [0.86, 7.87, 13.28], [-0.79, 5.67, 13.79], [-4.38, 3.49, 14.64], [-1.75, 3.49, 14.64], [2.65, 6.99, 14.64], [-0.79, 1.32, 15.5], [-4.48, 6.06, 15.96], [0.95, 9.28, 16.89], [-2.67, 4.15, 16.88], [2.74, 7.58, 17.46], [-0.9, 5.78, 17.48], [-0.88, 2.63, 18.27], [-4.61, 6.68, 18.7], [4.53, 6.8, 20.78], [1.98, 7.01, 19.81], [-2.91, 3.82, 19.37], [1.02, 9.24, 20.84], [-1.63, 5.47, 20.85], [-8.3, 7.4, 34.41], [-4.32, 12.64, 33.67], [-6.31, 4.78, 32.76], [-8.08, 5.94, 31.88], [-6.31, 4.78, 30.98], [-6.53, 6.23, 30.07], [-2.54, 11.48, 29.31], [-4.31, 12.64, 27.54], [-8.3, 7.4, 26.79], [-8.08, 5.94, 25.88], [-6.75, 7.7, 24.95], [-8.08, 5.94, 24.11], [-2.56, 11.48, 23.27], [-6.6, 6.22, 22.35], [-4.76, 5.07, 34.41], [-0.77, 10.31, 33.67], [-2.77, 2.45, 32.76], [-4.54, 3.61, 31.88], [-2.76, 2.45, 30.98], [-2.99, 3.91, 30.07], [1.0, 9.15, 29.31], [-0.77, 10.31, 27.54], [-4.76, 5.07, 26.76], [-4.53, 3.61, 25.85], [-3.2, 5.37, 24.94], [-4.54, 3.62, 24.08], [1.0, 9.14, 23.19], [-2.98, 3.89, 22.43], [-2.54, 11.48, 34.41], [-3.87, 9.73, 33.67], [-0.55, 8.86, 32.76], [-2.32, 10.02, 31.88], [-0.55, 8.86, 30.98], [-0.77, 10.31, 30.07], [-2.1, 8.56, 29.31], [-3.87, 9.73, 27.54], [-2.54, 11.47, 26.78], [-2.32, 10.02, 25.86], [-6.31, 4.78, 24.96], [-2.32, 10.02, 24.1], [-2.08, 8.57, 23.21], [-0.8, 10.3, 22.43], [-5.64, 10.9, 34.41], [-6.97, 9.15, 33.67], [-3.65, 8.27, 32.76], [-5.42, 9.44, 31.88], [-3.65, 8.27, 30.98], [-3.87, 9.73, 30.07], [-5.2, 7.98, 29.31], [-6.97, 9.15, 27.54], [-5.64, 10.89, 26.76], [-5.42, 9.44, 25.83], [-4.1, 11.18, 24.95], [-5.43, 9.44, 24.03], [-5.22, 8.0, 23.15], [-3.79, 9.74, 22.32], [-1.21, 2.74, 34.41], [2.77, 7.98, 33.67], [-9.85, 7.11, 32.76], [-0.99, 1.29, 31.88], [-9.85, 7.11, 30.98], [0.56, 1.58, 30.07], [4.54, 6.82, 29.31], [2.77, 7.98, 27.54], [-1.21, 2.74, 26.76], [-0.99, 1.28, 25.84], [0.34, 3.03, 24.97], [-0.98, 1.27, 24.06], [4.56, 6.81, 23.16], [0.61, 1.55, 22.38], [1.0, 9.15, 34.41], [-0.33, 7.4, 33.67], [2.99, 6.53, 32.76], [1.22, 7.69, 31.88], [2.99, 6.53, 30.98], [2.77, 7.98, 30.07], [1.44, 6.24, 29.31], [-0.33, 7.4, 27.54], [1.0, 9.15, 26.77], [1.22, 7.69, 25.85], [-2.76, 2.44, 24.94], [1.21, 7.68, 24.07], [1.43, 6.23, 23.21], [2.75, 7.95, 22.36], [-2.1, 8.57, 34.41], [-3.43, 6.82, 33.67], [-0.11, 5.94, 32.76], [-1.88, 7.11, 31.88], [-0.11, 5.94, 30.98], [-0.33, 7.4, 30.07], [-1.66, 5.65, 29.31], [-3.43, 6.82, 27.54], [-2.1, 8.56, 26.77], [-1.88, 7.11, 25.85], [-0.55, 8.85, 24.96], [-1.86, 7.11, 24.06], [-1.63, 5.65, 23.18], [-0.32, 7.39, 22.32], [-5.2, 7.98, 34.41], [-6.53, 6.24, 33.67], [-3.21, 5.36, 32.76], [-4.98, 6.53, 31.88], [-3.21, 5.36, 30.98], [-3.43, 6.82, 30.07], [-4.76, 5.07, 29.31], [-6.53, 6.24, 27.54], [-5.2, 7.98, 26.75], [-4.98, 6.53, 25.84], [-3.65, 8.28, 24.94], [-5.0, 6.53, 24.05], [-4.77, 5.07, 23.18], [-3.42, 6.85, 22.37], [4.54, 6.82, 34.41], [3.21, 5.07, 33.67], [-4.09, 11.19, 32.76], [-5.87, 12.35, 31.88], [-4.09, 11.18, 30.98], [-4.32, 12.64, 30.07], [-5.64, 10.89, 29.31], [3.22, 5.07, 27.54], [4.55, 6.81, 26.76], [-5.87, 12.35, 25.84], [-9.85, 7.11, 24.96], [-5.87, 12.35, 24.04], [-5.65, 10.89, 23.15], [-4.27, 12.64, 22.37], [1.44, 6.24, 34.41], [0.11, 4.49, 33.67], [-7.19, 10.6, 32.76], [1.66, 4.78, 31.88], [-7.19, 10.6, 30.98], [3.21, 5.07, 30.07], [1.89, 3.32, 29.31], [0.12, 4.49, 27.54], [1.44, 6.24, 26.77], [1.67, 4.78, 25.87], [2.99, 6.52, 24.95], [1.66, 4.78, 24.1], [1.86, 3.32, 23.27], [3.15, 5.07, 22.34], [-1.66, 5.65, 34.41], [-2.99, 3.91, 33.67], [0.34, 3.03, 32.76], [-1.44, 4.2, 31.88], [0.34, 3.03, 30.98], [0.11, 4.49, 30.07], [-1.21, 2.74, 29.31], [-2.99, 3.91, 27.54], [-1.66, 5.65, 26.77], [-1.43, 4.2, 25.84], [-0.1, 5.94, 24.96], [-1.41, 4.19, 24.07], [-1.19, 2.73, 23.19], [0.17, 4.46, 22.38], [1.89, 3.32, 34.41], [0.56, 1.58, 33.67], [-6.75, 7.69, 32.76], [-8.52, 8.86, 31.88], [-6.75, 7.69, 30.98], [-6.97, 9.15, 30.07], [-8.3, 7.4, 29.31], [0.56, 1.58, 27.54], [1.89, 3.33, 26.78], [-8.52, 8.86, 25.88], [-7.2, 10.61, 24.95], [-8.52, 8.86, 24.12], [-8.29, 7.41, 23.31], [-7.09, 9.18, 22.33]], "largest_force_eV_per_A": 0.04}, "notes_on_the_results": {"warnings": ["The joined cell has rearranged, moving an atom of Pd in Pd₇Se₄ by 2.0 Å, and another search could end elsewhere.", "The crystals have begun to react or mix, and the values include that. These atoms have lost at least half of their shortest bonds to their own crystal, and are bonded to the other: 1 Pd of Pd₇Se₄ (from Se to B).", "Alone, the slab of Pd₇Se₄ has rearranged, moving an atom of Pd by 2.6 Å. Its bare levels are that slab's, and the work is measured against it."]}, "run_times": ["structure search with the learned potential PET-MAD and D3 (267 atoms): 592 s on 16 vCPUs (AMD EPYC).", "r²SCAN+rVV10 relaxation of a slab in our DFT code, 5 runs (99 to 267 atoms): 126 to 1,325 s each on 16 vCPUs (AMD EPYC).", "r²SCAN+rVV10 single point of a slab in our DFT code, 2 runs (267 atoms): 622 to 717 s each on 60 vCPUs (AMD EPYC, Intel Xeon).", "r²SCAN+rVV10 single point of a slab in our DFT code, 3 runs (99 to 168 atoms): 212 to 338 s each on 16 vCPUs (AMD EPYC)."]}